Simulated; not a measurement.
{"formula": "LaPdSn3", "space_group": "I4mm", "property": "electric field gradients and quadrupole couplings", "method": {"name": "r²SCAN", "program": "our DFT code", "known_error": "In our tests on 74 crystals, 83 quadrupole couplings of various elements lay typically 10% from the measured ones, and within 25% four times in five, though small ones can be far off."}, "notes": ["The gradients are for atoms at rest. Vzz is the tensor's principal value of largest size. A coupling is the size of eQVzz/h, for the isotope's tabulated quadrupole moment Q (Stone, IAEA, INDC(NDS)-0833, 2021). A site's number counts its element's sites in the structure's order.", "Spin–orbit coupling is left out, which can move the gradients at and beside Sn. In our tests it moved some heavy elements' by next to nothing, and Bi's in Bi₂Se₃ by over half.", "The gradient at Pd is what is left of large parts that cancel. In our repeats of gradients over 0.3 × 10²¹ V/m² that passed our other checks, our DFT code's and VASP's sizes differed by over a quarter at 3 of 36 sites of Pd and 12 of 55 of Pt."], "caution": "Some of these results are doubtful; see the notes after them.", "values": {"sites": {"La": {"Vzz_1e21_V_per_m2": -0.71, "asymmetry": 0.0, "Vzz_axis": "along c (towards a neighbouring Pd)", "isotope": "139La", "quadrupole_coupling_size_MHz": 3.54, "highest_NQR_line_MHz": 0.758}, "Pd": {"Vzz_1e21_V_per_m2": -1.81, "asymmetry": 0.0, "isotope": "105Pd", "quadrupole_coupling_size_MHz": 28.9, "highest_NQR_line_MHz": 8.66}, "Sn1": {"Vzz_1e21_V_per_m2": -5.76, "asymmetry": 0.0}, "Sn2": {"Vzz_1e21_V_per_m2": 16.8, "asymmetry": 0.1}}}, "structure": {"cell": {"a": 4.884, "c": 10.788}, "sites": [["La", "2a", 0, 0, 0], ["Pd", "2a", 0, 0, 0.332], ["Sn", "2a", 0, 0, 0.5714], ["Sn", "4b", 0, 0.5, 0.2372]], "relaxed_in": "r²SCAN", "starting_structure": "a calculated one from the Open Quantum Materials Database"}, "ground_state": {"method": "r²SCAN", "program": "our DFT code", "energy_above_hull_meV_per_atom": 52, "magnetic_order": "none"}, "notes_on_the_results": {"notes": ["At Pd, Sn1 and Sn2, a coarser mesh of k-points may change the gradient by up to a quarter, or by 0.04 × 10²¹ V/m² where it is small.", "The remaining notes are on the crystal's structure and ground state.", "Another structure of this formula, one from OQMD in space group Cmmm, lies 52 meV per atom below the crystal."]}, "run_times": {"this_property": ["Our DFT code, r²SCAN single point with electric field gradients, 2 runs (5 atoms): 23 s (1,600 k-points) and 39 s (3,200 k-points) on 4 vCPUs (Intel Xeon)."]}}